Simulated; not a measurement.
{"formula": "Ta5W6Mo", "space_group": "Immm", "property": "relaxed structure and formation energy", "method": {"name": "r²SCAN", "program": "dft", "known_error": "On alloys and other crystals with few anions or none in our tests, it missed measured formation enthalpies by 0.05 eV per atom and volumes by 1.5% on average. Its competing phases and elements may have used any of our builds. Put on one zero, their energies agreed within 0.13 meV per atom in nine of ten, but about one magnetic run in fifty ended in another state."}, "notes": ["A learned potential took the relaxation's first steps, and DFT finished it. No distortion of lower symmetry was looked for, except any that an order of spins or orbitals brings, so the crystal may be unstable against one.", "The values with spin–orbit coupling rest on a further run, with no atom moved. All the others leave it out.", "The hull is built from a list of measured and predicted phases of these elements, in the same method. Most of those were relaxed by a learned potential and then loosely by DFT, which in a few left the potential's cell as it was.", "In our tests the cohesive energies of 22 transition metals missed by 0.4 eV per atom on average, and a compound carries its elements' errors in proportion.", "The states at the Fermi level are averaged over about 0.1 eV.", "A label such as Ta1 counts that element's sites, in the structure's order.", "The formation energy is relative to bcc Ta, bcc W and bcc Mo.", "Our list of phases has no other structure of this formula, so none was compared."], "values": {"formation_energy_eV_per_atom": -0.099, "energy_above_hull_meV_per_atom": 34, "cohesive_energy_eV_per_atom": 7.87, "band_gap_eV": 0.0, "states_at_fermi_level_per_eV_per_atom": 0.53, "unenhanced_sommerfeld_coefficient_mJ_per_K2_per_mol_of_atoms": 1.26, "density_g_per_cm3": 17.53, "volume_Å3_per_atom": 16.6, "magnetic_order": "none", "formation_energy_with_spin_orbit_eV_per_atom": -0.097, "band_gap_with_spin_orbit_eV": 0.0, "states_at_fermi_level_with_spin_orbit_per_eV_per_atom": 0.53, "dimensions_of_bonding": 3, "is_polar": false, "nearest_neighbours_Å": {"W–Mo": 2.76, "Ta–W": 2.77}, "neighbours": {"Ta1": "8 W (4 at 2.77 and 4 at 2.80 Å), 4 Ta at 3.21 Å and 2 Mo at 3.21 Å", "Ta2": "8 W (2 at 2.77, 4 at 2.78 and 2 at 2.80 Å), 4 Ta at 3.21 Å and 2 Mo at 3.22 Å", "Ta3": "8 W (6 at 2.79 and 2 at 2.80 Å) and 6 Ta at 3.21 Å", "W1": "2 Mo at 2.77 Å, 6 Ta (2 at 2.77, 2 at 2.79 and 2 at 2.80 Å) and 6 W (1 at 3.16, 4 at 3.20 and 1 at 3.26 Å)", "W2": "1 Mo at 2.76 Å, 7 Ta at 2.77 to 2.80 Å and 6 W at 3.19 to 3.25 Å", "Mo": "8 W (4 at 2.76 and 4 at 2.77 Å) and 6 Ta (2 at 3.21 and 4 at 3.22 Å)"}, "lowest_mixture_of_other_formulas": [{"formula": "Ta4W4Mo", "space_group": "P-3m1", "share_of_atoms": 0.75, "formation_energy_eV_per_atom": -0.137, "structure_is_from": "our own calculations"}, {"formula": "TaW2", "space_group": "I4/mmm", "share_of_atoms": 0.25, "formation_energy_eV_per_atom": -0.119, "structure_is_from": "OQMD"}], "energy_above_that_mixture_meV_per_atom": 34}, "structure": {"cell": {"a": 4.549, "b": 6.426, "c": 13.633}, "sites": [["Ta", "2a", 0, 0, 0], ["Ta", "4i", 0, 0, 0.3328], ["Ta", "4j", 0.5, 0, 0.1663], ["W", "4h", 0, 0.2462, 0.5], ["W", "8l", 0, 0.2519, 0.1651], ["Mo", "2d", 0.5, 0, 0.5]], "relaxed_in": "r²SCAN", "before_relaxation": {"source": "a calculated one from the Alexandria database", "space_group": "Immm", "cell": {"a": 4.56, "b": 6.459, "c": 13.716}, "sites": [["Ta", "2a", 0, 0, 0], ["Ta", "4i", 0, 0, 0.333], ["Ta", "4j", 0.5, 0, 0.1663], ["W", "4h", 0, 0.2466, 0.5], ["W", "8l", 0, 0.2518, 0.1653], ["Mo", "2d", 0.5, 0, 0.5]]}}, "notes_on_the_results": {"notes": ["The relaxed crystal is itself among the listed phases, one from Alexandria.", "No lower state came from starting with parallel or opposed spins."]}, "run_times": {"relaxation_and_ground_state": ["The learned potential PET-MAD, first guess at the structure, which DFT may not use (12 atoms): 13 s on 4 vCPUs (Intel Xeon).", "r²SCAN single point, 8 runs (12 atoms): from 13 s (160 k-points, light settings) to 30 s (160 k-points, spin-polarised, light settings) on 4 vCPUs (AMD EPYC), summing to 2.9 min.", "r²SCAN single point, 3 runs: from 10 s (12 atoms, 480 k-points) to 16 s (24 atoms, 80 k-points, spin-polarised, light settings) on 16 vCPUs (AMD EPYC), summing to 36 s.", "r²SCAN relaxation, 2 runs (12 atoms): 10 s (192 k-points, 5 steps) and 15 s (480 k-points, 4 steps) on 16 vCPUs (AMD EPYC).", "r²SCAN single point with band energies (12 atoms, 240 k-points, bands at 193 k-points): 16 s on 16 vCPUs (AMD EPYC).", "r²SCAN single point with density of states (12 atoms, 135 k-points, 1,080-point k-mesh for the density of states): 11 s on 16 vCPUs (AMD EPYC).", "r²SCAN+SOC single point with density of states (12 atoms, 135 k-points, 1,080-point k-mesh for the density of states): 38 s on 16 vCPUs (AMD EPYC).", "Together these used 46 vCPU-minutes."]}}